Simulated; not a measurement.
{"series": "The residual resistivity of amorphous Ti–Si–N with Ti:Si about 3:2", "what_changes": "the share of N", "about": "These values are gathered from the members' own records, and the series may have further members that aren't given here. A pair of members is compared in the methods that have both. The methods disagree on it if two put it in opposite orders, each by more than any stated margin, and it's otherwise too close to tell if one is within that margin. Signs are counted likewise. A percentage is null where the mean size is within the margin. Agreement between methods doesn't show that they're right.", "quantities": [{"quantity": "the residual resistivity, in µΩ·cm", "methods_and_checks": ["The Kubo–Greenwood formula on plane-wave DFT in VASP, with our own extrapolation from an added scattering rate η to none, in three glasses of about 140 atoms that a learned potential quenched, with their atoms at rest after relaxations by a learned potential and then PBEsol. The cells' scatter leaves a value unsure by several per cent or more, in all the methods alike, so close members' order is unsure. We haven't tested the size of the glass's cell, or the speed of its quench. This method missed its lab check on glasses. r²SCAN (or PBEsol, for one with moments) was off by a factor of 1.5 on average, where our limit for passing is 1.35, against the measured resistivities of 14 amorphous alloys of transition metals with Si, Al or N. It was too low for 12 of them, and sevenfold too low for the richest in Si. It also put two of Ti with Si in the wrong order, among three pairs that differ only in composition. All were of two elements, only one had N, and none had Cu, Ru, Rh, Ir, B, C, O or two transition metals."], "members": [{"member": "10.0 at.% N", "note": "Its Si atoms have on average 0.0 N within 2.2 Å. So fast a quench keeps much of the melt's chemical order, and a real film may have more such bonds, and another resistivity.", "r²SCAN": 213.0, "PBEsol": 207.0, "LDA": 206.0}, {"member": "25.0 at.% N", "note": "Its Si atoms have on average 0.1 N within 2.2 Å. So fast a quench keeps much of the melt's chemical order, and a real film may have more such bonds, and another resistivity.", "r²SCAN": 222.0, "PBEsol": 211.0, "LDA": 210.0}, {"member": "40.0 at.% N", "note": "Above about 300 µΩ·cm, localisation and the functionals' too small gaps matter, so the true value may be far higher. In our lab check, glasses with 65% of Si or more came out too low, by up to sevenfold. Its Si atoms have on average 1.3 N within 2.2 Å. So fast a quench keeps much of the melt's chemical order, and a real film may have more such bonds, and another resistivity. A relaxation stopped early, with forces of up to 0.13 eV/Å and pressures of up to 0.2 GPa.", "r²SCAN": 325.0, "PBEsol": 301.0, "LDA": 299.0}], "agreement": {"margin": 10.0, "all methods": {"on_each_member's_sign": {"agree": 3, "disagree": 0}, "on_each_pair's_order": {"agree": 2, "disagree": 0, "too_close_to_tell": 1}}, "PBEsol against r²SCAN": {"on_each_member's_sign": {"agree": 3, "disagree": 0}, "on_each_pair's_order": {"agree": 2, "disagree": 0, "too_close_to_tell": 1}, "mean_difference": -13.7, "mean_absolute_difference_as_percent_of_the_mean_size": 5.4, "mean_absolute_difference_in_changes_between_members_as_percent_of_their_mean_size": 16.1}, "LDA against r²SCAN": {"on_each_member's_sign": {"agree": 3, "disagree": 0}, "on_each_pair's_order": {"agree": 2, "disagree": 0, "too_close_to_tell": 1}, "mean_difference": -15.0, "mean_absolute_difference_as_percent_of_the_mean_size": 5.9, "mean_absolute_difference_in_changes_between_members_as_percent_of_their_mean_size": 17.0}}}]}